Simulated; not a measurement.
{"formula": "C20H24N6NiO4", "space_group": "P-1", "property": "band gap under pressure", "method": {"name": "r²SCAN+rVV10, from cells of slightly less and more volume with the shape and atoms relaxed, at 0 K", "program": "dft", "known_error": "In our tests of r²SCAN on nine mostly stiff crystals without moments, the gap's dE/d ln V was on average 1.0 eV from the measured one and its dE/dP 7 meV per GPa, though a soft crystal's error per GPa can be many times that."}, "notes": ["Its molecules, chains or layers are only weakly bound to one another, so the modulus, and any slope per GPa, is rough."], "caution": "Some of these results are doubtful; see the notes after them.", "values": {"gap_slope_with_pressure_meV_per_GPa": -17.8, "gap_slope_with_log_volume_eV": 0.24, "least_direct_gap_slope_with_log_volume_eV": 0.06, "hydrostatic_bulk_modulus_GPa": 13.3}, "structure": {"cell": {"a": 8.015, "b": 8.301, "c": 7.976, "alpha": 112.61, "beta": 92.4, "gamma": 92.28}, "sites": [["N", "2i", 0.0189, 0.7864, 0.0287], ["N", "2i", 0.128, 0.8969, 0.8042], ["N", "2i", 0.2728, 0.6473, 0.6485], ["H", "2i", 0.0676, 0.3233, 0.5612], ["H", "2i", 0.1194, 0.5426, 0.9013], ["H", "2i", 0.1416, 0.0901, 0.7384], ["H", "2i", 0.1667, 0.1384, 0.4195], ["H", "2i", 0.1681, 0.3309, 0.3725], ["H", "2i", 0.2478, 0.478, 0.1071], ["H", "2i", 0.3164, 0.711, 0.5714], ["H", "2i", 0.3101, 0.188, 0.0468], ["H", "2i", 0.3176, 0.7976, 0.2558], ["H", "2i", 0.4132, 0.0929, 0.5615], ["H", "2i", 0.4363, 0.1511, 0.2154], ["H", "2i", 0.5245, 0.1558, 0.0191], ["Ni", "1a", 0, 0, 0], ["C", "2i", 0.1068, 0.6745, 0.9083], ["C", "2i", 0.1766, 0.281, 0.4807], ["C", "2i", 0.1749, 0.7413, 0.7811], ["C", "2i", 0.3367, 0.3467, 0.5949], ["C", "2i", 0.3634, 0.5277, 0.1903], ["C", "2i", 0.3807, 0.5255, 0.678], ["C", "2i", 0.4035, 0.7065, 0.2729], ["C", "2i", 0.4328, 0.2159, 0.1191], ["C", "2i", 0.4472, 0.2318, 0.622], ["C", "2i", 0.4717, 0.4089, 0.212], ["O", "2i", 0.0538, 0.2527, 0.849], ["O", "2i", 0.1887, 0.9684, 0.6882]], "relaxed_in": "r²SCAN+rVV10", "starting_structure": "a measured one from the Crystallography Open Database"}, "ground_state": {"method": "r²SCAN+rVV10", "program": "dft", "energy_above_hull_meV_per_atom": 278, "band_gap_eV": 1.69, "magnetic_order": "none"}, "notes_on_the_results": {"notes": ["With 2% less and more volume (steps of 0.02 in ln V), and the shape and atoms relaxed, the pressure changes by +0.29 and −0.24 GPa, which is a bulk modulus of 13.3 GPa. Each 1% of volume changes a by 0.21%, b by 0.15% and c by 0.58%, and the angles too.", "The r²SCAN+rVV10 gap changes by −5 meV when squeezed and by +4 meV when stretched, so dE/d ln V is 0.24 eV and dE/dP is −17.8 meV per GPa.", "The least direct gap changes by −3 meV when squeezed and by 0 meV when stretched, so its dE/d ln V is 0.06 eV and its dE/dP is −4.5 meV per GPa. The two sides differ, so that slope is rough.", "A slope of under 1 eV in the volume is within the method's error, so even its sign is unsure.", "The remaining notes are on the crystal's structure and ground state.", "Its volume ends 7% smaller and its cell's c ends 7% shorter than in the measured structure from which it began. The calculation leaves out thermal and zero-point expansion.", "In our tests on crystals of molecules, so narrow a gap in r²SCAN+rVV10 was typically 40 to 50% narrower than HSE06's."]}, "run_times": {"this_property": ["r²SCAN+rVV10 relaxation in a fixed cell, 11 runs (55 atoms, 96 k-points): from 18 s (2 steps) to 5.1 min (9 steps) on 16 vCPUs, summing to 18 min.", "r²SCAN+rVV10 single point with band energies, 3 runs (55 atoms, 3×3×3 k-mesh, bands at 50 k-points): 7 to 32 s each on 16 vCPUs, summing to 47 s.", "Together these used 4.9 vCPU-hours."]}}